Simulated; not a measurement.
{"formula": "ZnGeP2", "space_group": "I-42d", "property": "the elastic constants, and the bulk, shear and Young's moduli", "method": {"name": "small strains, starting from the crystal as relaxed in vdW-DF-cx", "program": "VASP 6.6.1", "run_in": "vdW-DF-cx", "as_run": ["VASP strained the relaxed crystal, in vdW-DF-cx."], "in_general": "The cell is strained slightly along each independent direction, its atoms are relaxed, and the elastic constants are read from the stresses, in the ground state's own method and magnetic order. The moduli are Hill's means for a dense polycrystal at 0 K. They say how a perfect crystal gives at first, and nothing of when it yields or breaks. Our DFT code, VASP or ABINIT gives the forces and stresses, and our own scripts fit the constants to them. Outside our DFT code they also relax the atoms, and they correct VASP's stress for its cutoff."}, "notes": ["VASP strained the relaxed crystal, in vdW-DF-cx."], "values": {"bulk_modulus_in_GPa": 81, "shear_modulus_in_GPa": 50, "Young's_modulus_in_GPa": 125}, "structure": {"cell": {"a": 5.441, "c": 10.725}, "sites": [["Zn", "4a", 0, 0, 0], ["Ge", "4b", 0, 0, 0.5], ["P", "8d", 0.2523, 0.25, 0.125]], "relaxed_in": "vdW-DF-cx", "starting_structure": "a measured one from the Crystallography Open Database"}, "notes_on_the_results": {"notes": ["Elastic constants in GPa (atoms relaxed under strains of about 1%, x along a and y in the plane of a and b): C₁₁ = 127, C₁₂ = 57.7, C₁₃ = 59.1, C₃₃ = 126, C₄₄ = 64.8, C₆₆ = 64.3.", "A polycrystal, by Hill's mean: bulk modulus 81.4 GPa, shear modulus 50.0 GPa, Young's modulus 125 GPa, Poisson's ratio 0.24."]}, "run_times": {"this_calculation": ["The learned potential PET-OMat, finite-difference Hessian to precondition DFT's relaxation, 4 runs (8 atoms): 10 s each on 4 vCPUs (AMD EPYC), summing to 40 s.", "VASP, vdW-DF-cx relaxation in a fixed cell for the elastic constants, 4 runs (8 atoms, 147 k-points): from 71 s (2 steps) to 2.8 min (3 steps) on 16 vCPUs, summing to 7.4 min.", "Together these used 2.0 vCPU-hours."]}}